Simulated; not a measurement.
{"formula": "BaBiNbO6", "space_group": "P-31c", "property": "effective masses", "method": {"name": "r²SCAN without spin–orbit coupling or phonons, as the bare bands' conductivity masses, averaged over each edge's carriers at 300 K", "program": "The DFT code and BoltzTraP2 26.3.1", "known_error": "We have no test on bands as narrow as its holes', whose masses depend strongly on the functional, and whose real carriers often hop as small polarons, while in our tests the electrons' masses of 12 semiconductors were 8% off HSE06's."}, "notes": ["A carrier's mass is the harmonic mean over directions.", "The distance to the next band is the least at one k-point, among the states within 0.1 eV of the edge.", "Spin–orbit coupling on its heavy atoms can change the masses markedly.", "Coordinates of k are in the reciprocal axes of the conventional cell.", "The remaining notes are on the crystal's structure and ground state.", "The gap in r²SCAN is typically 20 to 30% too narrow, by our tests."], "caution": "Some of these results are doubtful; see the notes after them.", "structure": {"cell": {"a": 5.521, "c": 11.337}, "sites": [["Ba", "2b", 0, 0, 0], ["Bi", "2c", "1/3", "2/3", 0.25], ["Nb", "2d", "2/3", "1/3", 0.25], ["O", "12i", 0.0138, 0.3982, 0.6489]], "relaxed_in": "r²SCAN", "starting_structure": "a calculated one from the Alexandria database"}, "values": {"electron_mass_mₑ": 0.7, "electron_masses_by_direction_mₑ": {"in the ab plane": 0.47, "along c": 19}, "electron_density_of_states_mass_mₑ": 1.3, "effective_density_of_conduction_states_at_300_K_per_cm3": 3.5e+19, "conduction_bottom_at": "Γ", "distance_to_the_next_conduction_band_eV": 0.0, "hole_mass_mₑ": 9.5, "hole_masses_by_direction_mₑ": {"in the ab plane": 12, "along c": 7.0}, "hole_density_of_states_mass_mₑ": 16, "effective_density_of_valence_states_at_300_K_per_cm3": 1.5e+21, "valence_top_at": "near k = (0.34, 0.32, 0.5)", "distance_to_the_next_valence_band_eV": 0.0}, "ground_state": {"method": "r²SCAN", "program": "dft", "energy_above_hull_meV_per_atom": 62, "magnetic_order": "none"}, "notes_on_the_results": {"notes": ["A check of the slopes at some points suggests that the interpolation makes the holes about 12% too heavy."]}, "run_times": {"this_property": ["r²SCAN single point with band energies, 2 runs (18 atoms, 32 k-points): 8 s (bands at 1 k-point) and 15 s (bands at 35 k-points) on 4 vCPUs (AMD EPYC).", "r²SCAN single point with band energies, 4 runs (18 atoms, 32 k-points): from 11 s (bands at 107 k-points) to 31 s (bands at 320 k-points) on 16 vCPUs (AMD EPYC), summing to 80 s.", "BoltzTraP2, band interpolation and Boltzmann transport (18 atoms, 10 bands, 314 irreducible k-points): 7 s on 4 vCPUs (AMD EPYC).", "Together these used 23 vCPU-minutes."]}}